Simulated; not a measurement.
{"formula": "Sr4Bi2O", "space_group": "I4/mmm", "property": "Seebeck coefficient against doping and temperature", "of": {"carriers": "holes"}, "method": {"name": "Boltzmann equation at a constant relaxation time, on r²SCAN's bands with spin–orbit coupling and without rVV10", "program": "The DFT code and BoltzTraP2 26.3.1", "known_error": "In our tests on 18 doped crystals with gaps under 1 eV in r²SCAN, it missed 76 measured coefficients by 24 μV/K in the median, and nine in ten by under 100. Our checks add no k-points between the lines that a note describes, so a value can occasionally be off by several times what they show, above all where many bands cross near an edge, as in a supercell."}, "notes": ["Each mass is that of one parabolic band with as many holes and the same conductivity or Seebeck coefficient. Those are of the holes alone, and count the undoped crystal's own among them.", "The values without an axis are for grains of all orientations side by side.", "While one sign of carrier conducts, the coefficient depends on how the relaxation time changes with energy, and not on its length. The second set of values has scattering in proportion to the density of states, which in doped crystals missed measurements by more, nearly always falling short, and sometimes had the wrong sign.", "The highest power factor is sought among the dopings of 10¹⁷ to 10²¹ per cm³ that give the coefficient the carriers' own sign, and leave the Fermi level within 0.5 eV of the gap.", "Doping only moves the Fermi level in the static crystal's bands, which is crude at 10²¹ per cm³. Phonon drag and polarons are left out, and whether the crystal can be so doped or so heated isn't calculated.", "The remaining notes are on the crystal's structure and ground state.", "Without spin–orbit coupling, the gap in r²SCAN+rVV10 of a compound of Pb, Bi or Po can be far wider than the real one, as it is in PbTe and Bi₂Te₃.", "With spin–orbit coupling a gap in r²SCAN+rVV10 is usually too narrow, so it needn't be nearer the real one than the gap without."], "caution": "Some of these results are doubtful; see the notes after them.", "structure": {"cell": {"a": 5, "c": 17.445}, "sites": [["Sr", "4c", 0, 0.5, 0], ["Sr", "4e", 0, 0, 0.1668], ["Bi", "4e", 0, 0, 0.361], ["O", "2a", 0, 0, 0]], "relaxed_in": "r²SCAN+rVV10", "starting_structure": "a calculated one from the Open Quantum Materials Database"}, "values": {"net_doping_per_cm3": [1e+18, 1e+19, 1e+20, 1e+21], "seebeck_coefficient_microvolt_per_K": {"300 K": [386, 210, 84, 15], "600 K": [507, 314, 143, 32], "900 K": [434, 368, 185, 50]}, "seebeck_coefficient_with_scattering_by_density_of_states_microvolt_per_K": {"300 K": [297, 126, 44, -10], "600 K": [418, 230, 86, -14], "900 K": [268, 289, 121, -11]}, "seebeck_coefficient_by_axis_microvolt_per_K": {"a": {"300 K": [380, 204, 84, 16], "600 K": [503, 311, 142, 33], "900 K": [426, 367, 184, 54]}, "c": {"300 K": [436, 249, 85, 13], "600 K": [529, 332, 148, 22], "900 K": [477, 379, 190, 32]}}, "conductivity_over_relaxation_time_1e18_per_ohm_m_s": {"300 K": [0.086, 0.8, 7.0, 37], "600 K": [0.073, 0.71, 6.5, 36], "900 K": [0.077, 0.63, 5.9, 34]}, "conductivity_over_relaxation_time_by_axis_1e18_per_ohm_m_s": {"a": {"300 K": [0.12, 1.1, 8.8, 46], "600 K": [0.094, 0.92, 8.2, 45], "900 K": [0.099, 0.8, 7.4, 42]}, "c": {"300 K": [0.028, 0.3, 3.3, 20], "600 K": [0.031, 0.31, 3.1, 18], "900 K": [0.034, 0.29, 2.8, 16]}}, "undoped_seebeck_coefficient_microvolt_per_K": {"600 K": -81, "900 K": -52}, "undoped_seebeck_coefficient_with_scattering_by_density_of_states_microvolt_per_K": {"600 K": -324, "900 K": -228}, "undoped_seebeck_coefficient_by_axis_microvolt_per_K": {"a": {"600 K": -100, "900 K": -68}, "c": {"600 K": 58, "900 K": 57}}, "undoped_conductivity_over_relaxation_time_1e18_per_ohm_m_s": {"600 K": 0.0022, "900 K": 0.047}, "undoped_conductivity_over_relaxation_time_by_axis_1e18_per_ohm_m_s": {"a": {"600 K": 0.003, "900 K": 0.061}, "c": {"600 K": 0.0008, "900 K": 0.018}}, "undoped_carriers_of_each_sign_per_cm3": {"600 K": 1.3e+16, "900 K": 3.2e+17}, "fermi_level_below_the_valence_band_top_eV": {"300 K": [-0.04, 0.02, 0.14, 0.48], "600 K": [-0.16, -0.04, 0.12, 0.47], "900 K": [-0.3, -0.12, 0.08, 0.45]}, "conductivity_mass_in_electron_masses": {"300 K": [0.33, 0.35, 0.4, 0.76], "600 K": [0.39, 0.39, 0.43, 0.79], "900 K": [0.44, 0.45, 0.48, 0.84]}, "seebeck_mass_in_electron_masses": {"300 K": [0.43, 0.48, 0.63, 0.5], "600 K": [0.56, 0.57, 0.61, 0.53], "900 K": [0.59, 0.59, 0.61, 0.56]}, "highest_power_factor_over_relaxation_time_1e10_W_per_m_K2_s": {"300 K": 5.1, "600 K": 13, "900 K": 20}, "doping_at_that_power_factor_per_cm3": {"300 K": 7e+19, "600 K": 1e+20, "900 K": 1e+20}, "seebeck_coefficient_at_that_power_factor_microvolt_per_K": {"300 K": 104, "600 K": 145, "900 K": 160}, "gap_of_these_bands_eV": 0.74}, "ground_state": {"method": "r²SCAN+rVV10", "program": "dft", "energy_above_hull_meV_per_atom": 0, "magnetic_order": "none"}, "notes_on_the_results": {"notes": ["The undoped crystal's own electrons and holes change the coefficient by 10 μV/K or more up to 10¹⁸ per cm³ at 900 K, and the second set's often at heavier doping and lower temperature too. Those values hang on the gap, and on giving electrons and holes the same relaxation time. r²SCAN usually makes a gap too narrow. HSE06 gives these bands a gap of 0.86 eV.", "The bands have a gap of 0.74 eV, against a gap of 1.24 eV without spin–orbit coupling.", "Within 0.3 eV of their top, the valence bands have maxima at Γ (one valley) and at Γ (one valley, 0.06 eV lower).", "The sums count the calculated bands' states within 1.2 eV of the band edges, with BoltzTraP2's limit on the Fermi function's argument (fd._FD_XMAX) set to 60. For the second set, our script finds the mean squared velocity at each energy in bins of 0.005 meV, on up to eight randomly shifted k-meshes.", "BoltzTraP2 interpolated the bands from 238 k-points that symmetry leaves distinct, and misses further points near the edges by about 1 meV. The crystal's lattice planes lie up to 8.7 Å apart, so each k-point near a band edge was put on a line of 12 across the zone, at right angles to those planes. As a check, the sums were repeated with lines of half as many, and with a Fourier series that is smoother from one line to the next, each time with other random shifts. That changes the given tables of Seebeck coefficients and conductivities by 4% or less, with a coefficient's size taken as at least 86 μV/K and at most 500.", "The undoped values hang on the gap, and the coefficient above all on the assumption that electrons and holes have the same relaxation time. At 600 K they hold only for a perfect crystal, since a real one's defects can outnumber so few carriers. At 300 K so few carriers cross the gap that they aren't given."]}, "run_times": {"this_property": ["r²SCAN single point, 2 runs (7 atoms): 9 s (75 k-points) and 10 s (243 k-points) on 4 vCPUs (AMD EPYC).", "r²SCAN single point with band energies, 4 runs (7 atoms, 75 k-points): from 5 s (bands at 6 k-points) to 10 s (bands at 50 k-points) on 4 vCPUs (AMD EPYC), summing to 28 s.", "r²SCAN+SOC single point with band energies, 4 runs (7 atoms, 75 k-points): from 11 s (bands at 30 k-points) to 14 s (bands at 47 k-points) on 16 vCPUs (AMD EPYC), summing to 48 s.", "r²SCAN+SOC single point with band energies (7 atoms, 75 k-points, bands at 138 k-points): 4.3 min on 4 vCPUs (Intel Xeon).", "BoltzTraP2, band interpolation and Boltzmann transport, 3 runs (7 atoms, 9 bands): from 17 s to 29 s (both of those: 238 irreducible k-points) on 4 vCPUs (AMD EPYC), summing to 68 s.", "BoltzTraP2, band interpolation and search for valleys (7 atoms, 9 bands, 106 irreducible k-points): 5 s on 4 vCPUs (AMD EPYC).", "Together these used 38 vCPU-minutes."]}}